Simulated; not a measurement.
{"formula": "Na5MnO4", "space_group": "Pmn2_1", "property": "infrared spectrum", "method": {"name": "r²SCAN+U (U = 1.7 eV on Mn), from the harmonic vibrations at Γ and the Born charges, with those charges from Berry phases, and with the electronic permittivity in HSE06", "program": "dft", "known_error": "In our tests of r²SCAN on 200 measured infrared and Raman lines of 41 crystals, half of the frequencies were within 1.6% and nine in ten within 7%, soft ones worst, but no intensity was compared with a measurement; none of those tests was on a magnet."}, "notes": ["In our tests HSE06's electronic permittivity was 5% below the measured one in MnO, and 7 to 25% below PBEsol+U's in four oxides.", "By symmetry, the optical modes are 13A2, seen in Raman spectra alone; and 16A1 + 12B1 + 16B2, seen in both Raman and infrared spectra.", "Only a few kinds of bond are examined in naming a mode's motion, so it may also stretch others.", "The lines are at their harmonic, transverse frequencies. Stability away from Γ wasn't calculated. Intensities are areas, averaged over directions and for a mole of the formula as it's written. A relative one has the largest as 100, and is null where symmetry forbids the line. Brackets give the direction of the field that is absorbed. Only the main shares of the kinetic energy are given.", "The remaining notes are on the crystal's structure and ground state.", "In our tests on oxides, the gap in r²SCAN with a U missed measured ones by 0.5 eV on average, and was about as often too wide as too narrow.", "r²SCAN+U can choose the wrong magnetic order, or give one to a crystal that really has none."], "structure": {"cell": {"a": 7.74, "b": 5.981, "c": 5.775}, "sites": [["Na", "2a", 0, 0.1779, 0], ["Na", "4b", 0.1781, 0.5715, 0.3024], ["Na", "4b", 0.1988, 0.1063, 0.4922], ["Mn", "2a", 0, 0.6728, 0.7441], ["O", "2a", 0, 0.3744, 0.6226], ["O", "2a", 0, 0.7865, 0.0504], ["O", "4b", 0.2253, 0.7567, 0.6446]], "relaxed_in": "r²SCAN+U (U = 1.7 eV on Mn)", "starting_structure": "a calculated one from the Materials Project"}, "values": {"infrared_active_lines": 44, "strongest_line_cm-1": 516, "its_intensity_km_per_mol": 869, "total_intensity_km_per_mol": 3709, "highest_polar_longitudinal_frequency_cm-1": 634, "lines": [{"frequency_cm-1": 77, "symmetry": "A2", "relative_intensity": null, "raman_active": true, "kinetic_energy": "Na 96%"}, {"frequency_cm-1": 93, "symmetry": "B1 (∥ a)", "relative_intensity": 8, "raman_active": true, "kinetic_energy": "Na 89%"}, {"frequency_cm-1": 102, "symmetry": "B2 (∥ b)", "relative_intensity": 3, "raman_active": true, "kinetic_energy": "Na 62%, Mn 20%, O 18%"}, {"frequency_cm-1": 119, "symmetry": "A1 (∥ c)", "relative_intensity": 10, "raman_active": true, "kinetic_energy": "Na 59%, O 24%, Mn 18%"}, {"frequency_cm-1": 131, "symmetry": "A2", "relative_intensity": null, "raman_active": true, "kinetic_energy": "Na 88%"}, {"frequency_cm-1": 141, "symmetry": "B1 (∥ a)", "relative_intensity": 0, "raman_active": true, "kinetic_energy": "Na 85%"}, {"frequency_cm-1": 145, "symmetry": "A1 (∥ c)", "relative_intensity": 0, "raman_active": true, "kinetic_energy": "Na 68%, Mn 27%"}, {"frequency_cm-1": 150, "symmetry": "A2", "relative_intensity": null, "raman_active": true, "kinetic_energy": "Na 39%, O 34%, Mn 27%"}, {"frequency_cm-1": 153, "symmetry": "B2 (∥ b)", "relative_intensity": 0, "raman_active": true, "kinetic_energy": "Na 50%, Mn 34%, O 16%"}, {"frequency_cm-1": 160, "symmetry": "A1 (∥ c)", "relative_intensity": 3, "raman_active": true, "kinetic_energy": "Na 53%, Mn 33%"}, {"frequency_cm-1": 167, "symmetry": "A1 (∥ c)", "relative_intensity": 0, "raman_active": true, "kinetic_energy": "Na 87%"}, {"frequency_cm-1": 168, "symmetry": "A2", "relative_intensity": null, "raman_active": true, "kinetic_energy": "Na 86%"}, {"frequency_cm-1": 169, "symmetry": "B2 (∥ b)", "relative_intensity": 3, "raman_active": true, "kinetic_energy": "Na 81%"}, {"frequency_cm-1": 173, "symmetry": "B2 (∥ b)", "relative_intensity": 0, "raman_active": true, "kinetic_energy": "Na 74%"}, {"frequency_cm-1": 184, "symmetry": "B1 (∥ a)", "relative_intensity": 5, "raman_active": true, "kinetic_energy": "Na 69%, O 30%"}, {"frequency_cm-1": 188, "symmetry": "A2", "relative_intensity": null, "raman_active": true, "kinetic_energy": "Na 87%"}, {"frequency_cm-1": 193, "symmetry": "A1 (∥ c)", "relative_intensity": 7, "raman_active": true, "kinetic_energy": "Na 73%, O 27%"}, {"frequency_cm-1": 198, "symmetry": "B2 (∥ b)", "relative_intensity": 0, "raman_active": true, "kinetic_energy": "O 58%, Na 33%"}, {"frequency_cm-1": 211, "symmetry": "B1 (∥ a)", "relative_intensity": 13, "raman_active": true, "kinetic_energy": "Na 71%, Mn 19%"}, {"frequency_cm-1": 212, "symmetry": "A1 (∥ c)", "relative_intensity": 0, "raman_active": true, "kinetic_energy": "Na 77%, O 19%"}, {"frequency_cm-1": 217, "symmetry": "A2", "relative_intensity": null, "raman_active": true, "kinetic_energy": "O 41%, Na 40%, Mn 19%"}, {"frequency_cm-1": 224, "symmetry": "A2", "relative_intensity": null, "raman_active": true, "kinetic_energy": "O 62%, Na 35%"}, {"frequency_cm-1": 228, "symmetry": "B2 (∥ b)", "relative_intensity": 3, "raman_active": true, "kinetic_energy": "Na 90%"}, {"frequency_cm-1": 234, "symmetry": "A2", "relative_intensity": null, "raman_active": true, "kinetic_energy": "Na 97%"}, {"frequency_cm-1": 236, "symmetry": "A1 (∥ c)", "relative_intensity": 0, "raman_active": true, "kinetic_energy": "Na 85%"}, {"frequency_cm-1": 237, "symmetry": "B1 (∥ a)", "relative_intensity": 0, "raman_active": true, "kinetic_energy": "Na 94%"}, {"frequency_cm-1": 252, "symmetry": "A1 (∥ c)", "relative_intensity": 2, "raman_active": true, "kinetic_energy": "Na 69%, O 21%"}, {"frequency_cm-1": 254, "symmetry": "B1 (∥ a)", "relative_intensity": 9, "raman_active": true, "kinetic_energy": "Na 86%"}, {"frequency_cm-1": 255, "symmetry": "B2 (∥ b)", "relative_intensity": 2, "raman_active": true, "kinetic_energy": "Na 66%, Mn 17%, O 16%"}, {"frequency_cm-1": 261, "symmetry": "A1 (∥ c)", "relative_intensity": 1, "raman_active": true, "kinetic_energy": "Na 61%, O 35%"}, {"frequency_cm-1": 262, "symmetry": "A2", "relative_intensity": null, "raman_active": true, "kinetic_energy": "Na 72%, O 28%"}, {"frequency_cm-1": 267, "symmetry": "A1 (∥ c)", "relative_intensity": 3, "raman_active": true, "kinetic_energy": "Na 47%, O 34%, Mn 19%"}, {"frequency_cm-1": 268, "symmetry": "B2 (∥ b)", "relative_intensity": 0, "raman_active": true, "kinetic_energy": "Na 93%"}, {"frequency_cm-1": 280, "symmetry": "B2 (∥ b)", "relative_intensity": 20, "raman_active": true, "kinetic_energy": "O 74%, Na 21%", "motion": "bends MnO₄ groups"}, {"frequency_cm-1": 281, "symmetry": "B1 (∥ a)", "relative_intensity": 14, "raman_active": true, "kinetic_energy": "Na 65%, O 35%"}, {"frequency_cm-1": 289, "symmetry": "B2 (∥ b)", "relative_intensity": 3, "raman_active": true, "kinetic_energy": "Na 75%, O 19%"}, {"frequency_cm-1": 294, "symmetry": "B1 (∥ a)", "relative_intensity": 4, "raman_active": true, "kinetic_energy": "O 70%, Na 30%"}, {"frequency_cm-1": 301, "symmetry": "A1 (∥ c)", "relative_intensity": 10, "raman_active": true, "kinetic_energy": "O 49%, Na 42%"}, {"frequency_cm-1": 309, "symmetry": "B2 (∥ b)", "relative_intensity": 0, "raman_active": true, "kinetic_energy": "Na 65%, O 26%"}, {"frequency_cm-1": 309, "symmetry": "B1 (∥ a)", "relative_intensity": 2, "raman_active": true, "kinetic_energy": "O 55%, Na 37%"}, {"frequency_cm-1": 334, "symmetry": "A2", "relative_intensity": null, "raman_active": true, "kinetic_energy": "O 68%, Na 31%"}, {"frequency_cm-1": 366, "symmetry": "B1 (∥ a)", "relative_intensity": 9, "raman_active": true, "kinetic_energy": "O 76%", "motion": "bends MnO₄ groups"}, {"frequency_cm-1": 369, "symmetry": "A1 (∥ c)", "relative_intensity": 17, "raman_active": true, "kinetic_energy": "O 80%, Na 19%", "motion": "bends MnO₄ groups"}, {"frequency_cm-1": 370, "symmetry": "B2 (∥ b)", "relative_intensity": 29, "raman_active": true, "kinetic_energy": "O 72%, Na 25%", "motion": "bends MnO₄ groups"}, {"frequency_cm-1": 385, "symmetry": "A2", "relative_intensity": null, "raman_active": true, "kinetic_energy": "O 79%, Na 16%", "motion": "bends MnO₄ groups"}, {"frequency_cm-1": 395, "symmetry": "A2", "relative_intensity": null, "raman_active": true, "kinetic_energy": "O 88%", "motion": "bends MnO₄ groups"}, {"frequency_cm-1": 399, "symmetry": "B1 (∥ a)", "relative_intensity": 0, "raman_active": true, "kinetic_energy": "O 85%", "motion": "bends MnO₄ groups"}, {"frequency_cm-1": 409, "symmetry": "A1 (∥ c)", "relative_intensity": 11, "raman_active": true, "kinetic_energy": "O 86%", "motion": "bends MnO₄ groups"}, {"frequency_cm-1": 410, "symmetry": "B2 (∥ b)", "relative_intensity": 3, "raman_active": true, "kinetic_energy": "O 88%", "motion": "bends MnO₄ groups"}, {"frequency_cm-1": 468, "symmetry": "A1 (∥ c)", "relative_intensity": 12, "raman_active": true, "kinetic_energy": "O 90%", "motion": "stretches Mn–O antisymmetrically"}, {"frequency_cm-1": 500, "symmetry": "A1 (∥ c)", "relative_intensity": 58, "raman_active": true, "kinetic_energy": "O 67%, Mn 32%", "motion": "stretches Mn–O antisymmetrically"}, {"frequency_cm-1": 516, "symmetry": "B1 (∥ a)", "relative_intensity": 100, "raman_active": true, "kinetic_energy": "O 68%, Mn 30%", "motion": "stretches Mn–O antisymmetrically"}, {"frequency_cm-1": 520, "symmetry": "B2 (∥ b)", "relative_intensity": 48, "raman_active": true, "kinetic_energy": "O 82%, Mn 16%", "motion": "stretches Mn–O antisymmetrically"}, {"frequency_cm-1": 525, "symmetry": "B2 (∥ b)", "relative_intensity": 9, "raman_active": true, "kinetic_energy": "O 74%, Mn 23%", "motion": "stretches Mn–O antisymmetrically"}, {"frequency_cm-1": 544, "symmetry": "A2", "relative_intensity": null, "raman_active": true, "kinetic_energy": "O 67%, Mn 32%", "motion": "stretches Mn–O antisymmetrically"}, {"frequency_cm-1": 586, "symmetry": "A1 (∥ c)", "relative_intensity": 0, "raman_active": true, "kinetic_energy": "O 100%", "motion": "stretches Mn–O symmetrically"}, {"frequency_cm-1": 593, "symmetry": "B2 (∥ b)", "relative_intensity": 0, "raman_active": true, "kinetic_energy": "O 97%", "motion": "stretches Mn–O symmetrically"}]}, "ground_state": {"method": "r²SCAN+U", "program": "dft", "energy_above_hull_meV_per_atom": 21, "magnetic_order": "antiferromagnetic"}, "notes_on_the_results": {"notes": ["The Born charges, as means over directions and each element's atoms, are 1.00 for Na, 2.29 for Mn and −1.82 for O. A line's dipole needn't follow from the mean Born charges, since their principal values run from 1.32 to 2.79 for Mn and from −2.79 to −1.29 for O."]}, "run_times": {"this_property": ["r²SCAN+U finite-difference Γ-point phonons with their ground state (40 atoms, 36 k-points, spin-polarised): 26 min on 16 vCPUs (Intel Xeon).", "r²SCAN+U single point with Berry-phase polarisation, 35 runs (40 atoms, 60 k-points, spin-polarised): 26 s to 2.8 min each on 16 vCPUs, summing to 56 min.", "HSE06 single point (40 atoms, 12 k-points, spin-polarised): 12 min on 16 vCPUs (Intel Xeon).", "HSE06 DFPT permittivity and Born charges with their ground state (40 atoms, 12 k-points, further k-points of its own for the field's response, spin-polarised): 16 min on 32 vCPUs (Intel Xeon).", "Together these used 34 vCPU-hours."]}}